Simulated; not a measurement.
{"material": "amorphous Ge₃₈S₆₂", "family": "infrared chalcogenide glasses", "design": {"base": "S", "second": "Ge", "second_percent": 38, "third": null, "third_percent": 0, "fourth": null, "fourth_percent": 0}, "nominal_atomic_percent": {"Ge": 38.0, "S": 62.0}, "method": "One cell of this glass, which learned potentials quenched from the melt and DFT then relaxed. One cell's values scatter about the glass's. The melts were cooled under a load, which was chosen to bring six trial glasses near their measured densities. So fast a quench leaves more disorder than a real glass has, and the composition may really crystallise or unmix. VASP then calculated the cells in r²SCAN+rVV10 at one k-point, without spin. A cell counts as relaxed if no force is over 0.15 eV/Å. A learned potential proposes how the ions follow a strain or a field, and directions in which it slides are pinned. That can leave one cell's modulus a fifth too high. The moduli are Voigt's averages, an upper bound. Neighbours are counted within 0.4 Å of the sum of their covalent radii but not across four-membered rings, and their means are over the atoms. The mean bond length averages each kind of bond's median. The formation energy is from the elements' crystals and molecules, whose runs had their own cutoff and k-meshes, with no correction. The electrons' responses are plain r²SCAN's. The spectrum is of independent electrons on a finer mesh, with the empty bands raised by HSE06's shift. Tauc's line is fitted where α is 100,000 to 400,000 per cm. The index is at 1550 nm, from that spectrum alone. The index leaves out the defects' absorption, below the Tauc gap or under 0.25 eV in r²SCAN. A nearly gapless cell's index can be a fifth from the others'.", "check_against_measurements": {"summary": "Against measurements on chalcogenide films and glasses, this method's mean error, and its root-mean-square error in a change, were: density 3% low and 4% (32 cases, and 1 with no value); Young's modulus 14% low and 20% (32 cases); index 7% high and 11% (18 cases); dielectric constant κ 4% high and 24% (8 cases, and 2 with no value); Tauc gap 22% low and 29% (27 cases). Over amorphous materials of all sorts, they were 1% high and 2% for 50 bond lengths, and 1% high and 13% for 53 coordination numbers. Between like materials the Tauc gap did no better than predicting no change. There were too few cases to judge dielectric constant κ. No formation energy or thermal conductivity was compared.", "properties": {"density": {"bar": "met", "least_change_taken_as_resolved": "10%"}, "Young's modulus": {"bar": "missed, with an error in a change of 20%, against a bar of 13% and 44% for predicting no change", "least_change_taken_as_resolved": "22%"}, "refractive index": {"bar": "missed, with an error in a change of 11%, against a bar of 3.5% and 22% for predicting no change", "least_change_taken_as_resolved": "13%"}, "mean bond length": {"bar": "missed, with an error in a change of 2.7% among films, against a bar of 2% and 22% for predicting no change", "least_change_taken_as_resolved": "4%"}, "mean coordination number": {"bar": "missed, with an error in a change of 13% (15% among films), against a bar of 10% and 69% for predicting no change", "least_change_taken_as_resolved": "17%"}}, "failed": {"Tauc gap, between like materials": "an error in a change of 29%, against a bar of 9% and 24% for predicting no change"}}, "atoms_in_the_cell": {"Ge": 38, "S": 62}, "density_g_per_cm3": 3.142, "youngs_modulus_gpa": 25.85, "mean_coordination": 2.74, "mean_bond_length_angstrom": 2.267, "formation_energy_ev_per_atom": -0.269, "static_dielectric_constant": 9.258, "refractive_index": 2.357, "tauc_gap_ev": 2.041, "bulk_modulus_gpa": 19.724, "shear_modulus_gpa": 10.085, "electronic_dielectric_constant": 5.571, "hse06_gap_between_levels_at_gamma_ev": 1.842, "failures": [], "structure_from_the_learned_potential": {"cubic_cell_side_angstrom": 13.586, "positions_angstrom": {"Ge": [[4.645, 6.98, 5.667], [12.473, 3.246, 5.496], [11.5, 10.149, 5.768], [9.406, 2.789, 1.101], [12.094, 8.441, 1.375], [0.757, 12.954, 11.402], [3.393, 11.254, 10.484], [6.246, 2.594, 2.029], [8.897, 5.25, 9.985], [6.535, 2.971, 10.728], [2.568, 6.014, 8.355], [7.235, 2.176, 7.392], [12.879, 7.659, 8.575], [4.413, 1.851, 4.734], [3.461, 5.481, 1.009], [11.657, 11.128, 11.194], [7.961, 3.646, 12.814], [0.187, 10.773, 3.419], [7.78, 10.309, 0.893], [6.307, 8.375, 3.118], [12.278, 8.75, 11.969], [6.527, 11.426, 9.205], [10.701, 3.344, 7.441], [3.089, 4.515, 10.831], [10.297, 0.283, 5.805], [7.356, 8.957, 6.374], [3.721, 13.321, 7.388], [0.257, 3.493, 13.185], [2.887, 8.296, 2.913], [6.867, 0.008, 5.935], [2.949, 3.017, 1.818], [0.396, 11.108, 8.478], [12.036, 4.717, 2.386], [5.67, 11.615, 13.145], [9.817, 6.55, 7.065], [11.646, 0.942, 12.702], [8.818, 12.62, 12.321], [0.406, 13.465, 5.538]], "S": [[10.617, 3.883, 9.659], [0.405, 1.763, 6.604], [5.952, 3.342, 4.15], [4.514, 1.464, 1.247], [6.725, 13.361, 12.262], [8.849, 5.596, 12.17], [4.215, 1.886, 7.007], [9.641, 1.261, 7.712], [1.284, 10.491, 10.698], [3.276, 8.624, 5.082], [12.046, 12.486, 6.443], [4.363, 2.825, 11.432], [12.225, 4.88, 0.033], [12.009, 7.001, 2.999], [3.47, 5.25, 6.451], [11.056, 1.752, 4.397], [4.702, 9.849, 9.518], [12.591, 12.652, 9.753], [10.554, 8.3, 13.32], [0.171, 9.759, 5.369], [9.124, 7.911, 5.461], [1.432, 7.9, 7.952], [5.529, 11.99, 7.072], [3.944, 6.415, 10.078], [5.381, 13.509, 4.216], [9.802, 0.888, 11.517], [11.983, 9.697, 8.368], [9.462, 11.787, 0.701], [9.17, 7.259, 9.07], [6.012, 6.363, 4.012], [8.705, 12.529, 5.043], [8.017, 1.285, 2.012], [8.13, 10.269, 7.945], [4.688, 8.483, 1.598], [6.83, 4.69, 9.349], [1.094, 2.004, 0.981], [2.024, 10.277, 2.293], [0.177, 13.046, 3.376], [1.58, 4.192, 9.183], [13.117, 2.128, 11.484], [12.065, 6.385, 6.954], [11.309, 1.541, 1.186], [1.818, 5.084, 12.625], [6.862, 1.166, 9.467], [9.469, 11.078, 10.823], [12.598, 6.946, 10.649], [9.694, 4.597, 2.315], [0.255, 8.7, 13.54], [5.917, 7.579, 7.377], [3.182, 13.339, 9.561], [6.513, 4.432, 0.774], [2.323, 12.332, 5.965], [2.444, 2.427, 3.966], [1.904, 6.362, 2.518], [6.792, 9.794, 12.523], [6.13, 11.59, 1.723], [8.25, 8.445, 1.995], [6.437, 10.017, 4.628], [11.8, 10.422, 2.437], [12.501, 12.388, 13.009], [9.075, 4.582, 6.424], [3.524, 11.718, 12.694]]}}, "structure_relaxed_by_dft": {"cubic_cell_side_angstrom": 13.589, "positions_angstrom": {"Ge": [[4.714, 7.013, 5.677], [12.643, 3.194, 5.706], [11.493, 10.109, 5.806], [9.341, 2.805, 1.09], [12.091, 8.462, 1.384], [0.744, 12.976, 11.439], [3.4, 11.251, 10.5], [6.165, 2.6, 2.026], [8.887, 5.269, 9.982], [6.527, 2.972, 10.686], [2.624, 6.055, 8.362], [7.181, 2.213, 7.358], [12.937, 7.69, 8.561], [4.325, 1.846, 4.744], [3.422, 5.432, 1.045], [11.681, 11.125, 11.185], [7.917, 3.648, 12.786], [0.194, 10.763, 3.45], [7.798, 10.305, 0.886], [6.329, 8.394, 3.102], [12.301, 8.759, 11.984], [6.586, 11.45, 9.172], [10.75, 3.31, 7.5], [3.095, 4.536, 10.843], [10.318, 0.335, 5.784], [7.428, 8.985, 6.334], [3.735, 13.302, 7.402], [0.205, 3.494, 13.132], [2.909, 8.278, 2.948], [6.85, 0.049, 5.915], [2.859, 2.989, 1.828], [0.426, 11.148, 8.485], [12.058, 4.675, 2.347], [5.648, 11.579, 13.149], [9.862, 6.55, 7.058], [11.587, 0.925, 12.674], [8.786, 12.597, 12.292], [0.427, 13.386, 5.616]], "S": [[10.613, 3.893, 9.715], [0.464, 1.606, 6.81], [5.803, 3.39, 4.122], [4.435, 1.44, 1.261], [6.676, 13.305, 12.18], [8.753, 5.644, 12.16], [4.177, 1.891, 7.018], [9.604, 1.26, 7.697], [1.287, 10.484, 10.7], [3.354, 8.671, 5.096], [12.008, 12.456, 6.442], [4.365, 2.847, 11.458], [12.155, 4.857, 13.558], [12.03, 7.0, 2.976], [3.566, 5.264, 6.481], [11.215, 1.826, 4.458], [4.748, 9.863, 9.546], [12.599, 12.685, 9.762], [10.552, 8.339, 13.314], [0.178, 9.733, 5.391], [9.167, 7.881, 5.42], [1.489, 7.94, 7.933], [5.54, 11.97, 7.05], [3.981, 6.436, 10.118], [5.315, 13.527, 4.209], [9.746, 0.874, 11.476], [12.014, 9.718, 8.368], [9.453, 11.82, 0.69], [9.181, 7.277, 9.052], [6.079, 6.386, 4.018], [8.697, 12.656, 4.944], [7.948, 1.303, 2.026], [8.216, 10.326, 7.875], [4.688, 8.469, 1.586], [6.843, 4.677, 9.273], [1.028, 1.996, 0.934], [2.032, 10.26, 2.314], [0.197, 13.037, 3.431], [1.602, 4.234, 9.164], [13.084, 2.091, 11.445], [12.122, 6.413, 6.941], [11.225, 1.517, 1.161], [1.791, 5.089, 12.629], [6.803, 1.154, 9.415], [9.478, 11.032, 10.828], [12.615, 6.981, 10.638], [9.678, 4.615, 2.278], [0.27, 8.728, 13.56], [5.981, 7.641, 7.385], [3.174, 13.336, 9.578], [6.447, 4.43, 0.763], [2.336, 12.235, 6.03], [2.334, 2.397, 3.986], [1.945, 6.31, 2.633], [6.8, 9.768, 12.524], [6.135, 11.58, 1.724], [8.279, 8.438, 1.979], [6.51, 10.055, 4.591], [11.812, 10.45, 2.45], [12.465, 12.381, 13.017], [9.17, 4.566, 6.41], [3.499, 11.682, 12.721]]}}, "run_times": ["melt and quench on a learned NEP in LAMMPS, and an anneal on PET-MAD-S 1.6, 6 runs (100 atoms): 1,472 to 1,489 s each on 4 vCPUs (AMD EPYC).", "r²SCAN+rVV10 relaxation in VASP, 6 runs (100 atoms): 249 to 1,315 s each on 16 vCPUs (AMD EPYC).", "r²SCAN response to a field in VASP, 4 runs (100 atoms): 915 to 2,275 s each on 16 vCPUs (AMD EPYC, Intel Xeon).", "r²SCAN+rVV10 force constants in VASP, 4 runs (100 atoms): 551 to 706 s each on 16 vCPUs (AMD EPYC, Intel Xeon).", "r²SCAN+rVV10 elastic constants in VASP, 6 runs (100 atoms): 614 to 1,241 s each on 16 vCPUs (AMD EPYC, Intel Xeon).", "HSE06 levels in VASP, 4 runs (100 atoms): 120 to 204 s each on 16 vCPUs (AMD EPYC).", "r²SCAN optical spectrum in VASP, 4 runs (100 atoms): 381 to 603 s each on 16 vCPUs (AMD EPYC)."]}